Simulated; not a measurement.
{"formula": "Sm3GaO6", "space_group": "Cmc2_1", "property": "spontaneous polarisation and its reversal", "method": {"name": "r²SCAN, by the Berry phase along a path from a relaxed non-polar structure, at 0 K", "program": "Our DFT code, with our own scripts for that structure, the path, the branch and the barrier", "known_error": "In our tests on 22 ferroelectric phases, the polarisation at 0 K was typically 28% from the one measured at finite temperature and usually too high, by half or more in all five with barriers under 5 meV per atom. At worst it was 6.6 times the measured one in SrBi₂Ta₂O₉ and 3.5 times in Sn₂P₂S₆, or 1.9 and 2.3 times other published values, which we took up only after seeing those misses. No measurement tests the barrier or the field."}, "notes": ["The polarisation by this route is the change from the reference, a non-polar structure halfway to the reversed crystal, on the one branch that the Berry phase follows over 7 points of a path from there to the crystal, which are interpolated and not relaxed. It is the charge that this route carries, and one that moves other atoms, or turns whole molecules, can give another size or the opposite sign.", "The reference was relaxed with its symmetry held, and is given with its own axes, origin and order of sites.", "The reference is the top of the path. Another route could be easier.", "The ideal field comes from the path's steepest slope of the energy against the polarisation, with the whole crystal turning over at once. Real crystals switch at far lower fields, by moving the walls between domains, if they don't break down first.", "Of six far references that were found, DFT was given only the two that a learned potential, PET-OMat, chose after relaxing each itself. No value here is the potential's.", "References were sought only in the crystal's primitive cell. An antipolar order that needs a larger cell wasn't tried, and could lie far lower, even below the crystal.", "The tests that give the known error had no compound of Sm.", "Beside a near reference, a far one is taken for the top of the polar well only where a firm path with a low barrier leads to it.", "The remaining notes are on the crystal's structure and ground state.", "Sm is calculated as trivalent, with its 4f electrons held in the core, so their moment and levels are left out. Its PAW file is pslibrary's, regenerated with an added f projector that was set by agreement with VASP.", "Sm's empty 4f level may really lie below the conduction band, and narrow the gap.", "The gap in r²SCAN is usually too narrow, unless a real 4f level lies inside it."], "caution": "Some of these results are doubtful; see the notes after them.", "structure": {"cell": {"a": 9.072, "b": 11.37, "c": 5.527}, "sites": [["Sm", "4a", 0, 0.1034, 0], ["Sm", "8b", 0.1928, 0.3942, 0.0454], ["Ga", "4a", 0, 0.3077, 0.5782], ["O", "4a", 0, 0.2845, 0.2488], ["O", "4a", 0, 0.4591, 0.7121], ["O", "8b", 0.1554, 0.2386, 0.7489], ["O", "8b", 0.1597, 0.0142, 0.2742]], "relaxed_in": "r²SCAN", "starting_structure": "a measured one from the Crystallography Open Database"}, "values": {"spontaneous_polarisation_μC_per_cm2": null, "switching_barrier_upper_bound_meV_per_atom": 237, "polar_well_depth_upper_bound_meV_per_atom": 237, "ideal_switching_field_upper_bound_MV_per_cm": 178, "polarisation_by_this_route_μC_per_cm2": 32.4, "its_components_along_the_axes_μC_per_cm2": {"c": 32.4}, "quanta_between_branches_μC_per_cm2": {"c": 31.1}, "shifts_along_the_polarisation_Å": {"Sm1": -0.01, "Sm2": 0.24, "Ga": 0.43, "O1": -0.22, "O2": -0.22, "O3": 0.09, "O4": 0.13}, "reference_band_gap_eV": 2.19, "reference_energy_above_the_crystal_meV_per_atom": 237, "reference_structure": {"space_group": "C2/c", "cell": {"a": 9.191, "b": 11.118, "c": 5.613, "beta": 91.15}, "sites": [["Sm", "4e", 0, 0.6085, 0.25], ["Sm", "8f", 0.2181, 0.1162, 0.7234], ["Ga", "4e", 0, 0.1429, 0.25], ["O", "4a", 0, 0, 0], ["O", "4c", 0.25, 0.25, 0], ["O", "8f", 0.0917, 0.2436, 0.4623], ["O", "8f", 0.1498, 0.4995, 0.0137]]}}, "ground_state": {"method": "r²SCAN", "program": "our DFT code", "energy_above_hull_meV_per_atom": 0, "magnetic_order_without_4f_moments": "none"}, "notes_on_the_results": {"notes": ["The polarisation is given as this route's and not as the crystal's, since the route carries so little charge for its barrier that a field is unlikely to drive it.", "The shifts of the crystal's sites run from the reference to the crystal, and are measured from the mean of the O atoms. The largest shift in any direction is 0.80 Å, of Ga.", "The path has a gap at every point that was calculated.", "Another reference, in space group P2_1/m, lies 262 meV per atom above the crystal. Its unrelaxed path's barrier is 262 meV per atom. It gives the same polarisation.", "Another reference, in space group C2/c, lies 278 meV per atom above the crystal. Its unrelaxed path's barrier is 326 meV per atom. By that route the polarisation would be 14.2 μC/cm² along −c, since other atoms end in other places, and so more or less charge is carried across the crystal.", "The search went on to far references, which take a large shear, or a shift of over 1.2 Å for some atom or 0.56 Å as a root mean square. Their paths' values are printed only for comparison, since a real crystal may well not switch by so long a route.", "A far one, in space group P2_1/c, lies 173 meV per atom above the crystal. Its unrelaxed path's barrier is 414 meV per atom, and it carries 60.8 μC/cm²."]}, "run_times": {"this_property": ["Our DFT code, r²SCAN relaxation, 8 runs (20 atoms): from 8 s (36 k-points, 2 steps) to 23 s (36 k-points, 13 steps) on 16 vCPUs (Intel Xeon), summing to 2.0 min.", "Our DFT code, r²SCAN relaxation (20 atoms, 32 k-points, 2 steps): 18 s on 4 vCPUs (Intel Xeon).", "Our DFT code, r²SCAN single point, 4 runs (20 atoms): from 8 s (144 k-points) to 19 s (150 k-points) on 16 vCPUs, summing to 56 s.", "Our DFT code, r²SCAN single point (20 atoms, 144 k-points): 37 s on 4 vCPUs (Intel Xeon).", "Our DFT code, r²SCAN single point with band energies, 5 runs (20 atoms): from 8 s (36 k-points, bands at 100 k-points) to 25 s (90 k-points, bands at 152 k-points) on 16 vCPUs (Intel Xeon), summing to 78 s.", "Our DFT code, r²SCAN single point with band energies, 3 runs (20 atoms, 36 k-points): from 21 s (bands at 5 k-points) to 28 s (bands at 24 k-points) on 4 vCPUs (Intel Xeon), summing to 74 s.", "Our DFT code, r²SCAN single point with Berry-phase polarisation, 13 runs (20 atoms): from 11 s (150 k-points) to 33 s (175 k-points) on 16 vCPUs (Intel Xeon), summing to 4.3 min.", "Our DFT code, r²SCAN single point with Berry-phase polarisation, 18 runs (20 atoms): from 27 s (80 k-points) to 58 s (150 k-points) on 4 vCPUs (Intel Xeon), summing to 13 min.", "The learned potential PET-OMat, screening of polarisation-switching paths (20 atoms, 6 paths): 45 s on 4 vCPUs (AMD EPYC).", "Together these used 3.4 vCPU-hours."]}}